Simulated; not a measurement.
{"series": "SiH2Cl2* → SiHCl2* + H* on NiSi₂(111)", "what_changes": "the layer that covers the face", "about": "These values are gathered from the members' own records, and the series may have further members that aren't given here. A pair of members is compared in the methods that have both. The methods disagree on it if two put it in opposite orders, each by more than any stated margin, and it's otherwise too close to tell if one is within that margin. Signs are counted likewise. A percentage is null where the mean size is within the margin. Agreement between methods doesn't show that they're right.", "quantities": [{"quantity": "the top above the free molecule, in eV", "methods_and_checks": ["Plane-wave PAW DFT. rev-vdW-DF2 made the structures and vibrations, from starts that learned potentials proposed, and r²SCAN+rVV10, optB88-vdW and RPBE are single points on those structures. optB88-vdW is close kin to rev-vdW-DF2, so their agreement shows little. RPBE has no dispersion, so it binds large fragments too weakly, to the slab and to each other. A star marks what is adsorbed. Energies are electronic, with no zero-point energy unless they say so. PET-MAD ran with D3 dispersion. A covered cell keeps its whole layer, and no barrier to getting through that is counted. Against 15 barriers of small molecules on Ru, Rh, Ir and NiAl, derived from measurements (three are those of functionals that match molecular beams, one of them RPBE), the mean absolute error was 0.41 eV (46% of the mean size) in rev-vdW-DF2, 0.50 (55%) in r²SCAN+rVV10, 0.35 (39%) in optB88-vdW and 0.16 (18%) in RPBE. On average rev-vdW-DF2 put the 7 from the gas 0.56 eV (77%) too low, the 5 splittings on the surface 0.29 eV (31%) too low and the 3 recombinations 0.28 eV (22%) too high. In rev-vdW-DF2, 29 differences between them of over 0.2 eV (0.87 on average) were 58% off, and 86% had the right sign. So rev-vdW-DF2 missed our pass mark (0.2 eV and 25%, with differences under 50% off and 85% right in sign). RPBE met it. Trends between faces are barely tested. No measured case had a halogen, a precursor or a large ligand, or was on Mo or a silicide. That check is of clean faces. Among spectators only two values were checked, water's binding among O on Ru and CO's barrier to burning among O on Rh (with 0.44 of a layer, against the measured 0.5), and the mean absolute error was 0.18 eV (20% of the mean size) in rev-vdW-DF2, 0.33 (37%) in r²SCAN+rVV10, 0.18 (21%) in optB88-vdW and 0.27 (30%) in RPBE. These are too few for a pass."], "members": [{"member": "none", "rev-vdW-DF2": 0.14, "r²SCAN+rVV10": 0.19, "optB88-vdW": 0.1, "RPBE": 0.78}, {"member": "PF3*, 2 in the cell, or 1.7 a nm²", "note": "Its own record lists doubts.", "rev-vdW-DF2": 0.07, "r²SCAN+rVV10": 0.16, "optB88-vdW": -0.02, "RPBE": 0.82}, {"member": "CH2CHCH2*, 6 in the cell, or 5.2 a nm²", "note": "Its own record lists doubts. ", "r²SCAN+rVV10": 1.33, "optB88-vdW": 1.43, "RPBE": 2.98}, {"member": "Cl*, 10 in the cell, or 8.7 a nm²", "note": "Its own record lists doubts.", "rev-vdW-DF2": 1.68, "r²SCAN+rVV10": 1.75, "optB88-vdW": 1.65, "RPBE": 3.01}, {"member": "Ni*, 18 in the cell, or 15.6 a nm²", "note": "Its own record lists doubts.", "rev-vdW-DF2": -1.76, "r²SCAN+rVV10": -2.11, "optB88-vdW": -1.58, "RPBE": -0.76}, {"member": "Si*, 18 in the cell, or 15.6 a nm²", "note": "Its own record lists doubts.", "rev-vdW-DF2": 0.4, "r²SCAN+rVV10": 0.45, "optB88-vdW": 0.38, "RPBE": 1.16}]}]}